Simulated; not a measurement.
{"formula": "CoMn3N4", "space_group": "I-42m", "property": "magnetic ground state among collinear orders", "method": {"name": "r²SCAN", "program": "dft", "known_error": "On metals of V to Ni other than oxides and halides in our tests, it told rightly whether a magnet has a net moment or is an antiferromagnet in 82 of 96, made strong magnets' net moments 14% too large on average, and gave moments to 13 of 22 that have no magnetic order. Its competing phases and elements may have used any of our builds. Put on one zero, their energies agreed within 0.13 meV per atom in nine of ten, but about one magnetic run in fifty ended in another state."}, "notes": ["The moments are spins alone, and a site's is that within a sphere whose radius is about 0.4 of its atom's shortest bond.", "A label such as Mn1 counts that element's sites, in the structure's order.", "The polarisation is averaged over about 0.1 eV.", "Moments that are too large can reverse the polarisation's sign, as they do in iron.", "In our tests r²SCAN made most magnetic metals' net moments too large, a few by over half. A weak moment can be several times too large, and even a large one may not be real.", "r²SCAN's large moments on Mn made several metals' volumes over 5% too large in our tests.", "r²SCAN puts the magnetic metals Cr, Fe and Co too low in energy beside many of their compounds, so this crystal's energy above the hull may be too high."], "caution": "Some of these results are doubtful; see the notes after them.", "structure": {"cell": {"a": 4.422, "c": 8.905}, "sites": [["Co", "2a", 0, 0, 0], ["Mn", "2b", 0, 0, 0.5], ["Mn", "4d", 0, 0.5, 0.25], ["N", "8i", 0.2526, 0.2526, 0.377]], "relaxed_in": "r²SCAN", "starting_structure": "a calculated one from the Alexandria database"}, "values": {"magnetic_order": "ferrimagnetic", "kind_of_order_is_decided_in_this_method": true, "net_moment_μB_per_formula_unit": 7.99, "magnetisation_T": 1.07, "site_moments_μB": {"Co": -1.94, "Mn1": 3.0, "Mn2": 3.04, "N": -0.16}, "spin_polarisation_at_fermi_level_percent": 95, "list_of_orders": [{"order": "the ground state's order (spins opposed in all of the Co–Mn1 pairs at 3.13 Å, none of the Mn2–Mn2 pairs at 3.13 Å, all of the Co–Mn2 pairs at 3.14 Å and all of the Co–Mn1 pairs at 4.45 Å)", "energy_meV_per_magnetic_atom": 0}, {"order": "spins opposed in all of the Co–Mn1 pairs at 3.13 Å, none of the Mn2–Mn2 pairs at 3.13 Å, half of the Co–Mn2 pairs at 3.14 Å and none of the Co–Mn1 pairs at 4.45 Å", "energy_meV_per_magnetic_atom": 81}, {"order": "spins opposed in half of the Co–Mn1 pairs at 3.13 Å, half of the Mn2–Mn2 pairs at 3.13 Å, half of the Co–Mn2 pairs at 3.14 Å and none of the Co–Mn1 pairs at 4.45 Å", "energy_meV_per_magnetic_atom": 97}]}, "ground_state": {"method": "r²SCAN", "program": "dft", "energy_above_hull_meV_per_atom": 93}, "notes_on_the_results": {"notes": ["By their coarse meshes of k-points, the list's energies can be several meV off.", "Spins are opposed in all of the Co–Mn1 pairs at 3.13 Å and in none of the Mn2–Mn2 pairs at 3.13 Å.", "This is the lowest state found from 14 collinear starts. The list's distances and energies, per Co or Mn atom, are from rougher runs with fewer k-points, on the structure relaxed from parallel spins. Some spins of a parallel start turned over by themselves, so there is no relaxed parallel state to compare with. The list leaves out further states, from +104 up.", "The minority spin has a gap of 1.06 eV, with the Fermi level within 0.05 eV of its upper edge."]}}